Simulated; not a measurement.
{"formula": "Dy2O3", "space_group": "Ia-3", "property": "a dopant's or impurity's charge states, levels and formation energy", "of": {"defect": "Ag on Dy's site", "site": ["Dy", "8a", 0, 0, 0]}, "series": ["Guests on Dy's site in Dy2O3 (Ia-3)", "Ag on Dy's site in different crystals"], "results": {"r²SCAN": {"method": {"name": "r²SCAN supercell at one k-point, searched from several starting structures in PBEsol, corrected for its size, and set against HSE06's band edges, with the energies of the states that are stable or nearly so from a larger supercell of 160 atoms", "program": "VASP 6.6.1 for the supercells and the alignment of the band edges, and our DFT code for the host's permittivities, gap in HSE06 and competing phases, with our own scripts for the search, the relaxations and the size correction", "known_error": "As it's run here, against 33 measured levels of 4d and 5d metals on a site (21 in Si or Ge), this method was 0.18 eV off on average, or 14% of the gap (35% at worst), and mostly too high, where guessing mid-gap is 26% off. Any that it didn't find in the gap (5) count as at its edge. That passed our mark. The tests of the method as it's run here weren't blind: the calculation, and our rules for which values count, were refined after results on those cases had been seen, though nothing was fitted to them. Formation energies were checked only for 8 interstitial 3d metals in Si, and were 0.43 eV (16%) from measured ones on average, and mostly too low.", "formation_energies": "They are VASP's, all lowered by 0.27 eV, which is our DFT code's difference from it on single points at a charge of −2, each with its own elements. That is because VASP's PAW files here are lighter. For these runs in our DFT code, VASP's structures were stretched evenly by 0.67% in length, to its own lattice for this crystal."}, "values": {"host_band_gap_in_HSE06_eV": 5.45, "stable_charges": [2, 1, 0, -1, -2], "transition_levels": [{"charges": "+2/+1", "above_valence_band_eV": 0.83, "below_conduction_band_eV": 4.62}, {"charges": "+1/0", "above_valence_band_eV": 1.26, "below_conduction_band_eV": 4.19}, {"charges": "0/-1", "below_conduction_band_eV": 3.43}, {"charges": "-1/-2", "above_valence_band_eV": 2.61, "below_conduction_band_eV": 2.84}], "formation_energy_with_fermi_level_at_valence_band_top_eV": {"+2": 0.36, "+1": 1.2, "0": 2.46, "-1": 4.48, "-2": 7.09, "-3": 12.92, "-4": 18.49}, "formation_energy_with_fermi_level_in_mid_gap_eV": 1.64, "growth_for_these_energies": {"favours_the_defect": "most", "chemical_potentials_from_elements_at_0_K_eV": {"Ag": 0.0, "Dy": -7.83}, "in_equilibrium_with": ["elemental Ag", "O₂ gas at 1000 K and 1 bar"]}, "unpaired_electrons_outside_4f_shells": {"+2": 0, "+1": 1, "0": null, "-1": 1, "-2": 0}}, "bader_charges": {"method": "Bader's partition of r²SCAN's density in our DFT code, on VASP's structures and spins, in units of e. They are usually much smaller than formal charges. For these runs in our DFT code, VASP's structures were stretched evenly by 0.67% in length, to its own lattice for this crystal.", "by_the_cell's_charge": {"+2": {"guest": 1.47, "atom_that_it_replaces": 2.17, "nearest_neighbours": [{"element": "O", "count": 6, "mean_charge": -1.15, "in_the_perfect_crystal": -1.44}]}, "+1": {"guest": 1.31, "atom_that_it_replaces": 2.17, "nearest_neighbours": [{"element": "O", "count": 6, "mean_charge": -1.21, "in_the_perfect_crystal": -1.44}]}, "0": {"guest": 1.13, "atom_that_it_replaces": 2.17, "nearest_neighbours": [{"element": "O", "count": 6, "mean_charge": -1.28, "in_the_perfect_crystal": -1.44}]}, "−1": {"guest": 0.93, "atom_that_it_replaces": 2.17, "nearest_neighbours": [{"element": "O", "count": 6, "mean_charge": -1.35, "in_the_perfect_crystal": -1.44}]}, "−2": {"guest": 0.59, "atom_that_it_replaces": 2.17, "nearest_neighbours": [{"element": "O", "count": 6, "mean_charge": -1.4, "in_the_perfect_crystal": -1.44}]}}}, "second_code": {"method": "Our DFT code repeated the stable states in r²SCAN as single points on VASP's structures and spins, with its own PAW files and its own energies of the elements. It then searched each for a lower electronic state, with the spin free and the atoms held. The structures, the band edges, any change in a larger supercell and any hydrogen-like estimate are taken from the first calculation, so those aren't checked. For these runs in our DFT code, VASP's structures were stretched evenly by 0.67% in length, to its own lattice for this crystal.", "levels_above_valence_band": {"(+2/+1)": {"VASP_eV": 0.83, "dft_eV": 0.88, "difference_as_percent_of_the_gap": 0.8}, "(+1/0)": {"VASP_eV": 1.26, "dft_eV": 1.28, "difference_as_percent_of_the_gap": 0.3}, "(0/−1)": {"dft_eV": 2.01, "difference_as_percent_of_the_gap": -0.1}, "(−1/−2)": {"VASP_eV": 2.61, "dft_eV": 2.59, "difference_as_percent_of_the_gap": -0.4}}, "formation_energy_from_the_elements_in_mid_gap": {"VASP_eV": 9.74, "dft_eV": 9.47, "difference_as_percent": -2.8}, "search_by_charge": {"+2": "It found no state more than 0.05 eV lower.", "+1": "It found no state more than 0.05 eV lower.", "0": "It found no state more than 0.05 eV lower.", "−1": "It found no state more than 0.05 eV lower.", "−2": "It found no state more than 0.05 eV lower."}}, "g0w0": {"method": "Our DFT code ran G₀W₀ from r²SCAN, without spin–orbit coupling, on the host's own cell, with a k-mesh of 2×2×2, and on the defect's closed shells, with the supercell's 80 sites and one k-point. A closed shell's quasiparticle gives the level with the atoms held, and our own code corrects that for the cell's size, taking its charge as a point. VASP's energy of the relaxation that follows is added where an electron leaves, and subtracted where one arrives. A level that takes several electrons at once is the mean of its steps. These levels weren't converged in the cell's size or checked against measurements, and a d or f level can depend strongly on the functional from which G₀W₀ starts.", "host's_gap_eV": 5.9, "levels": {"(+2/+1)": {"r²SCAN's_level_as_percent_of_HSE06's_gap": 15, "no_value_in_G₀W₀": "A run gave no result."}, "(−1/−2)": {"r²SCAN's_level_as_percent_of_HSE06's_gap": 48, "G₀W₀'s_level_above_its_valence_band_eV": 2.48, "as_percent_of_its_gap": 42, "steps": [{"from_charge": -2, "to_charge": -1, "G₀W₀'s_level_with_the_atoms_held_eV": 1.52, "r²SCAN's_relaxation_energy_eV": 0.98, "change_in_a_larger_supercell_eV": -0.02}]}}}}, "HSE06": {"method": {"name": "HSE06 supercell at one k-point, with the atoms relaxed from where r²SCAN left them after a search in PBEsol, and also from where the other hybrid did, and corrected for its size, with r²SCAN's changes of energy in a larger supercell of 160 atoms", "program": "Our DFT code, after the semilocal runs in VASP 6.6.1, with our own scripts for the search, the relaxations and the size correction", "known_error": "As it's run here, against 33 measured levels of 4d and 5d metals on a site (21 in Si or Ge), this method was 0.12 eV off on average, or 10% of the gap (32% at worst), and mostly too high, where guessing mid-gap is 26% off. Any that it didn't find in the gap (6) count as at its edge. That passed our mark. The tests of the method as it's run here weren't blind: the calculation, and our rules for which values count, were refined after results on those cases had been seen, though nothing was fitted to them."}, "values": {"host_band_gap_eV": 5.46, "stable_charges": [2, 1, 0, -1, -2], "transition_levels": [{"charges": "+2/+1", "above_valence_band_eV": 0.65, "below_conduction_band_eV": 4.81}, {"charges": "+1/0", "above_valence_band_eV": 1.07, "below_conduction_band_eV": 4.39}, {"charges": "0/-1", "above_valence_band_eV": 1.81, "below_conduction_band_eV": 3.65}, {"charges": "-1/-2", "above_valence_band_eV": 2.5, "below_conduction_band_eV": 2.96}], "capture_of_a_carrier": {"charge_before": -1, "captures": "electron", "zero_phonon_line_eV": 2.96, "relaxation_energy_eV": 1.28, "mean_phonon_energy_meV": 54, "huang_rhys_factor": 23.4, "classical_barrier_to_nonradiative_capture_eV": 0.56, "emission_peak_if_radiative_eV": 1.69, "emission_width_at_300_K_eV": 0.7}}}, "DD-RSH-CAM": {"method": {"name": "DD-RSH-CAM supercell at one k-point, with the atoms relaxed from where r²SCAN left them after a search in PBEsol, and also from where the other hybrid did, and corrected for its size, with r²SCAN's changes of energy in a larger supercell of 160 atoms", "program": "Our DFT code, after the semilocal runs in VASP 6.6.1, with our own scripts for the search, the relaxations and the size correction", "known_error": "As it's run here, against 31 measured levels of 4d and 5d metals on a site (21 in Si or Ge), this method was 0.17 eV off on average, or 13% of the gap (32% at worst), and mostly too high, where guessing mid-gap is 25% off. Any that it didn't find in the gap (6) count as at its edge. That passed our mark. It gave no value for 2 more. The tests of the method as it's run here weren't blind: the calculation, and our rules for which values count, were refined after results on those cases had been seen, though nothing was fitted to them."}, "values": {"host_band_gap_eV": 6.73, "stable_charges": [2, 1, 0, -1, -2], "transition_levels": [{"charges": "+2/+1", "above_valence_band_eV": 1.63, "below_conduction_band_eV": 5.1}, {"charges": "+1/0", "above_valence_band_eV": 1.76, "below_conduction_band_eV": 4.97}, {"charges": "0/-1", "above_valence_band_eV": 2.55, "below_conduction_band_eV": 4.18}, {"charges": "-1/-2", "above_valence_band_eV": 3.29, "below_conduction_band_eV": 3.43}], "capture_of_a_carrier": {"charge_before": -1, "captures": "electron", "zero_phonon_line_eV": 3.43, "relaxation_energy_eV": 1.46, "mean_phonon_energy_meV": 57, "huang_rhys_factor": 25.7, "classical_barrier_to_nonradiative_capture_eV": 0.67, "emission_peak_if_radiative_eV": 1.98, "emission_width_at_300_K_eV": 0.76}}}}, "formation_energy_from_the_elements_in_mid_gap": {"about": "The guest comes from its element at 0 K, and any atom that it replaces returns to its own, so no compound limits their chemical potentials. The Fermi level is in the middle of HSE06's gap, and each method has its own lowest charge there. The elements have r²SCAN's structures and magnetic orders in each method, but for weak moments and moves worth under 0.05 eV, and any change that r²SCAN found in a larger supercell is added in each. Unless it's noted otherwise, the r²SCAN and rev-vdW-DF2 values are VASP's, shifted by our DFT code's difference from it on single points in r²SCAN. The HSE06 value comes from the same code and supercells as its levels, with no dispersion forces. The rev-vdW-DF2 value comes from single points in VASP on r²SCAN's structures and spins, at each charge within 0.5 eV of the lowest in r²SCAN. HSE06's and rev-vdW-DF2's formation energies haven't been checked against measurements. The shift of VASP's values is 0.27 eV downwards. The 4f electrons of Dy are held in the core, in the metal too, which may move all these values alike by some tenths of an eV.", "r²SCAN": {"program": "VASP, shifted towards our DFT code", "charge": -2, "energy_eV": 9.47}, "HSE06": {"no_value": "It isn't settled in this method."}, "rev-vdW-DF2": {"program": "VASP, shifted towards our DFT code", "charge": -2, "energy_eV": 9.09}, "agreement": {"on_the_sign": "they agree", "spread_eV": 0.38, "spread_as_percent_of_the_mean_size": 4}}, "explaining_quantities": {"about": "These are for the first supercell, and the charges that came out stable, except those whose energy is only an estimate. Each functional relaxes from the last one's structure, and stops once it's predicted to gain under 8 meV more (16 in r²SCAN, after its first step), so distances may be a few hundredths of an Å off its own minimum, or still the last one's. One k-point can split bonds that should be equal, by as much as 6% for a soft centre in a narrow gap, and so a splitting of that size doesn't show a real distortion. A guest's move off its site may be false too. Orbitals are Kohn–Sham ones at the supercell's one k-point, which misses the band edges, and count from that functional's own valence-band top with no correction for the cell's charge, so they aren't transition levels. The nearest atoms needn't all be bonded.", "host_band_edges_on_r²SCAN's_structure_with_the_mean_potentials_aligned": {"r²SCAN": {"valence_band_top_eV": 0.0, "conduction_band_bottom_eV": 4.52}, "HSE06": {"valence_band_top_eV": -0.75, "conduction_band_bottom_eV": 4.7}}, "host_static_permittivity_in_r²SCAN_principal_values": [12.7, 12.7, 12.7], "r²SCAN": {"moments_and_shares": "within VASP's atomic spheres", "nearest_atoms_of_the_replaced_atom_Å": {"O": [2.28, 2.28, 2.28, 2.28, 2.28, 2.28]}, "by_charge": {"+2": {"no_atom_moved_in_this_functional": true, "nearest_atoms_Å": {"O": [2.08, 2.08, 2.09, 2.09, 2.09, 2.09]}, "guest_off_its_site_Å": 0.01, "largest_move_of_a_host_atom_Å": 0.21, "the_cell's_moment_μB": 0, "highest_filled_orbital": {"eV": -0.11, "percent_on_the_guest": 0}, "lowest_empty_orbital": {"eV": 0.7, "percent_on_the_guest": 32}}, "+1": {"no_atom_moved_in_this_functional": true, "nearest_atoms_Å": {"O": [2.1, 2.1, 2.1, 2.1, 2.34, 2.34]}, "guest_off_its_site_Å": 0.0, "largest_move_of_a_host_atom_Å": 0.2, "the_cell's_moment_μB": 1, "moment_on_the_guest_μB": 0.26, "highest_filled_orbital": {"eV": 0.11, "percent_on_the_guest": 24}, "lowest_empty_orbital": {"eV": 0.96, "percent_on_the_guest": 31}}, "0": {"is_settled": false, "no_atom_moved_in_this_functional": true, "nearest_atoms_Å": {"O": [2.27, 2.27, 2.28, 2.28, 2.27, 2.28]}, "guest_off_its_site_Å": 0.0, "largest_move_of_a_host_atom_Å": 0.03, "the_cell's_moment_μB": 2, "moment_on_the_guest_μB": 0.66, "highest_filled_orbital": {"eV": 0.33, "percent_on_the_guest": 30}, "lowest_empty_orbital": {"eV": 1.4, "percent_on_the_guest": 40}}, "-1": {"no_atom_moved_in_this_functional": true, "nearest_atoms_Å": {"O": [2.27, 2.27, 2.32, 2.32, 2.56, 2.57]}, "guest_off_its_site_Å": 0.0, "largest_move_of_a_host_atom_Å": 0.29, "the_cell's_moment_μB": 1, "moment_on_the_guest_μB": 0.42, "highest_filled_orbital": {"eV": 0.91, "percent_on_the_guest": 40}, "lowest_empty_orbital": {"eV": 1.65, "percent_on_the_guest": 48}}, "-2": {"no_atom_moved_in_this_functional": true, "nearest_atoms_Å": {"O": [2.48, 2.48, 2.49, 2.54, 2.55, 2.58]}, "guest_off_its_site_Å": 0.08, "largest_move_of_a_host_atom_Å": 0.26, "the_cell's_moment_μB": 0, "highest_filled_orbital": {"eV": 1.45, "percent_on_the_guest": 60}, "lowest_empty_orbital": {"eV": 4.93, "percent_on_the_guest": 9}}}}, "HSE06": {"moments_and_shares": "Hirshfeld's and Voronoi's, in our DFT code", "nearest_atoms_of_the_replaced_atom_Å": {"O": [2.28, 2.28, 2.28, 2.28, 2.28, 2.28]}, "by_charge": {"+2": {"guest_off_its_site_Å": 0.0, "largest_move_of_a_host_atom_Å": 0.27, "the_cell's_moment_μB": 0, "highest_filled_orbital": {"eV": -0.12, "percent_on_the_guest": 0}, "lowest_empty_orbital": {"eV": 1.97, "percent_on_the_guest": 30}}, "+1": {"nearest_atoms_Å": {"O": [2.05, 2.05, 2.05, 2.05, 2.29, 2.29]}, "guest_off_its_site_Å": 0.0, "largest_move_of_a_host_atom_Å": 0.24, "the_cell's_moment_μB": 1, "moment_on_the_guest_μB": 0.28, "highest_filled_orbital": {"eV": 0.16, "percent_on_the_guest": 20}, "lowest_empty_orbital": {"eV": 2.07, "percent_on_the_guest": 28}}, "0": {"nearest_atoms_Å": {"O": [2.24, 2.24, 2.24, 2.24, 2.24, 2.24]}, "guest_off_its_site_Å": 0.0, "largest_move_of_a_host_atom_Å": 0.04, "the_cell's_moment_μB": 2, "moment_on_the_guest_μB": 0.72, "highest_filled_orbital": {"eV": 0.32, "percent_on_the_guest": 22}, "lowest_empty_orbital": {"eV": 2.56, "percent_on_the_guest": 37}}, "-1": {"nearest_atoms_Å": {"O": [2.24, 2.24, 2.28, 2.28, 2.54, 2.55]}, "guest_off_its_site_Å": 0.0, "largest_move_of_a_host_atom_Å": 0.26, "the_cell's_moment_μB": 1, "moment_on_the_guest_μB": 0.48, "highest_filled_orbital": {"eV": 0.92, "percent_on_the_guest": 28}, "lowest_empty_orbital": {"eV": 2.99, "percent_on_the_guest": 48}}, "-2": {"nearest_atoms_Å": {"O": [2.47, 2.47, 2.47, 2.53, 2.53, 2.55]}, "guest_off_its_site_Å": 0.08, "largest_move_of_a_host_atom_Å": 0.23, "the_cell's_moment_μB": 0, "highest_filled_orbital": {"eV": 1.38, "percent_on_the_guest": 47}, "lowest_empty_orbital": {"eV": 5.9, "percent_on_the_guest": 4}}}}, "DD-RSH-CAM": {"moments_and_shares": "Hirshfeld's and Voronoi's, in our DFT code", "nearest_atoms_of_the_replaced_atom_Å": {"O": [2.28, 2.28, 2.28, 2.28, 2.28, 2.28]}, "by_charge": {"+2": {"nearest_atoms_Å": {"O": [2.47, 2.47]}, "guest_off_its_site_Å": 0.0, "largest_move_of_a_host_atom_Å": 0.29, "the_cell's_moment_μB": 0, "highest_filled_orbital": {"eV": -0.12, "percent_on_the_guest": 0}, "lowest_empty_orbital": {"eV": 3.78, "percent_on_the_guest": 7}}, "+1": {"nearest_atoms_Å": {"O": [2.04, 2.04, 2.41, 2.54]}, "guest_off_its_site_Å": 0.01, "largest_move_of_a_host_atom_Å": 0.28, "the_cell's_moment_μB": 1, "moment_on_the_guest_μB": 0.07, "highest_filled_orbital": {"eV": 0.25, "percent_on_the_guest": 6}, "lowest_empty_orbital": {"eV": 3.77, "percent_on_the_guest": 10}}, "0": {"nearest_atoms_Å": {"O": [2.22, 2.22, 2.22, 2.22, 2.22, 2.22]}, "guest_off_its_site_Å": 0.0, "largest_move_of_a_host_atom_Å": 0.07, "the_cell's_moment_μB": 2, "moment_on_the_guest_μB": 0.76, "highest_filled_orbital": {"eV": 0.44, "percent_on_the_guest": 3}, "lowest_empty_orbital": {"eV": 4.27, "percent_on_the_guest": 39}}, "-1": {"nearest_atoms_Å": {"O": [2.23, 2.23, 2.26, 2.27, 2.53, 2.54]}, "guest_off_its_site_Å": 0.0, "largest_move_of_a_host_atom_Å": 0.26, "the_cell's_moment_μB": 1, "moment_on_the_guest_μB": 0.54, "highest_filled_orbital": {"eV": 0.91, "percent_on_the_guest": 21}, "lowest_empty_orbital": {"eV": 4.81, "percent_on_the_guest": 53}}, "-2": {"nearest_atoms_Å": {"O": [2.47, 2.47, 2.47, 2.53, 2.53, 2.55]}, "guest_off_its_site_Å": 0.07, "largest_move_of_a_host_atom_Å": 0.24, "the_cell's_moment_μB": 0, "highest_filled_orbital": {"eV": 1.24, "percent_on_the_guest": 38}, "lowest_empty_orbital": {"eV": 7.21, "percent_on_the_guest": 4}}}}}, "structure": {"host": {"relaxed_in": "r²SCAN", "relaxed_by": "VASP 6.6.1", "cell": {"a": 10.599}, "sites": [["Dy", "8a", 0, 0, 0], ["Dy", "24d", 0.2823, 0, 0.25], ["O", "48e", 0.0986, 0.1412, 0.6295]], "starting_structure": "a calculated one from the Materials Project"}, "defect_in_r²SCAN": {"supercell_vectors_Å": [[0.0, 0.0, -10.599], [0.0, 10.599, 0.0], [10.599, 0.0, 0.0]], "the_16_nearest_atoms_from_the_guest_by_charge_Å": {"+2": [["O", -1.29, 0.9, -1.36], ["O", 1.37, 1.29, -0.9], ["O", -0.9, 1.36, 1.3], ["O", 1.29, -0.9, 1.37], ["O", 0.9, -1.37, -1.29], ["O", -1.36, -1.3, 0.91], ["Dy", -0.02, 2.65, -2.28], ["Dy", -2.65, 2.28, 0.02], ["Dy", 2.29, 0.02, -2.65], ["Dy", -2.29, -0.02, 2.66], ["Dy", 2.66, -2.29, -0.02], ["Dy", 0.02, -2.66, 2.29], ["Dy", -2.99, -0.06, -2.66], ["Dy", 2.66, 2.99, 0.06], ["Dy", 0.05, 2.66, 3.0], ["Dy", 2.99, 0.05, 2.66]], "+1": [["O", 0.92, -1.36, -1.31], ["O", -0.92, 1.36, 1.31], ["O", 1.27, -0.93, 1.39], ["O", -1.27, 0.93, -1.39], ["O", 1.53, 1.41, -1.06], ["O", -1.54, -1.41, 1.06], ["Dy", -2.63, 2.27, 0.02], ["Dy", 2.63, -2.27, -0.02], ["Dy", -0.02, -2.65, 2.29], ["Dy", 0.02, 2.65, -2.29], ["Dy", -2.3, -0.04, 2.66], ["Dy", 2.3, 0.04, -2.66], ["Dy", 0.04, 2.65, 2.98], ["Dy", -0.04, -2.65, -2.99], ["Dy", 2.99, 0.04, 2.65], ["Dy", -2.99, -0.04, -2.65]], "0, not settled": [["O", 1.03, -1.49, -1.37], ["O", -1.03, 1.49, 1.37], ["O", -1.37, 1.04, -1.49], ["O", 1.37, -1.03, 1.49], ["O", -1.49, -1.37, 1.04], ["O", 1.49, 1.37, -1.03], ["Dy", -2.63, 2.29, 0.0], ["Dy", 2.64, -2.29, 0.0], ["Dy", 2.29, 0.0, -2.64], ["Dy", -2.28, 0.0, 2.64], ["Dy", 0.0, 2.64, -2.29], ["Dy", 0.0, -2.64, 2.29], ["Dy", -2.99, -0.02, -2.65], ["Dy", -0.02, -2.65, -2.99], ["Dy", -2.65, -2.99, -0.02], ["Dy", 0.02, 2.65, 2.99]], "-1": [["O", -1.38, 1.05, -1.47], ["O", 1.38, -1.04, 1.48], ["O", -1.53, -1.36, 1.07], ["O", 1.54, 1.37, -1.07], ["O", 1.21, -1.68, -1.51], ["O", -1.22, 1.69, 1.52], ["Dy", 0.0, -2.61, 2.28], ["Dy", 0.01, 2.62, -2.27], ["Dy", 2.29, -0.04, -2.63], ["Dy", -2.29, 0.05, 2.64], ["Dy", 2.64, -2.31, -0.02], ["Dy", -2.64, 2.31, 0.02], ["Dy", -2.98, -0.01, -2.63], ["Dy", -2.64, -2.97, 0.0], ["Dy", 2.98, 0.01, 2.64], ["Dy", 2.64, 2.98, 0.01]], "-2": [["O", 1.44, -1.24, 1.59], ["O", 1.61, 1.42, -1.24], ["O", -1.24, 1.61, 1.43], ["O", -1.51, 1.14, -1.7], ["O", -1.69, -1.52, 1.14], ["O", 1.17, -1.71, -1.54], ["Dy", -2.34, -0.02, 2.57], ["Dy", -0.01, 2.57, -2.35], ["Dy", -2.66, 2.25, -0.07], ["Dy", -0.06, -2.67, 2.24], ["Dy", 2.59, -2.35, -0.03], ["Dy", 2.26, -0.08, -2.67], ["Dy", -0.05, 2.6, 2.94], ["Dy", 2.95, -0.06, 2.59], ["Dy", 2.61, 2.94, -0.06], ["Dy", -3.02, -0.04, -2.69]]}}}, "notes": {"on all the methods": ["Charges from +2 to −4 were calculated, in a supercell of 80 atoms whose images lie 10.6 Å apart. There, at one mean-value k-point, away from Γ, VASP relaxed 117 defect structures with PBEsol, and then, with r²SCAN, the best at each charge that the defect held. A relaxation stops, often at its first step in the second functional, once it is predicted to gain under 4 meV more in the first or 8 meV in the second (16 after its first step), and that gain is counted. One that runs out of steps may have up to 50 meV left. The size correction (after Kumagai and Oba) uses a static permittivity of 12.7. Of the structures in PBEsol, 36 began from random distortions on the reported site, at charges of +2, +1, 0, −1, −2, −3 and −4, and two of these came to no usable end. Where PBEsol left other forms near the best there, the lowest few were relaxed in r²SCAN too. Last, eight in PBEsol began from the best structure of a nearby charge. That stage found no clearly lower state that is counted. Each of two sites of Dy had its own search through the charges. The numbers here are for the site Dy1, on which the defect costs least in r²SCAN, to within 0.05 eV, at a charge of 0.", "The levels on the other site are only for information, and are from r²SCAN's energies in the first supercell, counted from HSE06's valence-band top. On Dy2 it costs 0.08 eV more in mid-gap, and has (+2/+1) at 0.57 eV; (+1/0) at 1.10 eV; (0/−1) at 1.93 eV; (−1/−2) at 2.72 eV.", "Only the nearest neighbours are listed, so longer bonds may be left out.", "An element's sites are numbered in the order in which the structure lists them.", "Every value leaves out spin–orbit coupling, which in r²SCAN narrows the host's gap by 0.02 eV (0%).", "The host was relaxed with its symmetry kept. On a coarser k-mesh that both codes took, VASP's gap with the supercell's PAW files differs from our DFT code's in HSE06 by +0.041 eV (+0.7%), and in DD-RSH-CAM by +0.044 eV (+0.7%). The conduction-band bottom is set by our DFT code's gap, so depths below it from VASP's cells would change by as much against VASP's own.", "DD-RSH-CAM's share of exact exchange comes from the electronic permittivity in r²SCAN, and wasn't made self-consistent. Fitted to the screening in the random-phase approximation on r²SCAN's bands, its inverse range is 1.41 Å⁻¹.", "The search can still miss a lower structure. In 91 settled defects of a random sample, twelve further random starting structures at each charge that they held lowered the least energy at some Fermi level by over 0.1 eV in 11, in r²SCAN's first supercell. The median of those falls was 0.4 eV (17% of the gap), and the largest 1.9 eV. Counting unstable charges too, 27 of 424 states fell by over 0.1 eV. This record's values include no such further random structures.", "Our DFT code ran the hybrids, and any G₀W₀, on VASP's lattice, where its own r²SCAN has this crystal under a pressure of 3.3 GPa. ", "To scale any error here, 0.1 eV is 1.8% of this crystal's gap in HSE06. The tests and other runs of ours that the methods' notes cite mostly used earlier builds of the programs."], "on r²SCAN": ["Aligned by the mean electrostatic potential, HSE06's valence-band top lies 0.75 eV below r²SCAN's, and its conduction-band bottom 0.18 eV above r²SCAN's, whose gap is 4.52 eV with the supercell's settings. The 4f electrons of Dy are held in the core, so any band edge, level or trapping that they would bring is left out. Unless it is said below, a deep level stays put while those edges move, so its depth changes by that edge's shift.", "With r²SCAN, VASP also relaxed the states that are stable or nearly so in a larger supercell, of 160 atoms whose images lie 15.0 Å apart, and corrected them likewise. That changed their energies by 0.00 eV at +2, +0.01 eV at +1, 0.00 eV at 0, 0.00 eV at −1 and −0.02 eV at −2. The results include those changes, while the structures and the relaxation that follows a capture are the first cell's. Any other charge takes the change of the nearest one that was repeated.", "At a charge of −2, it has 6 O at 2.48 to 2.58 Å, where Dy had 6 O at 2.28 Å. At a charge of −1, with one unpaired electron and 43% of the atoms' spin on one Ag, it has 6 O at 2.27 to 2.57 Å, where Dy had 6 O at 2.28 Å. At a charge of 0, with two unpaired electrons and 35% of the atoms' spin on one Ag, it has 6 O at 2.27 Å, where Dy had 6 O at 2.28 Å. At a charge of +1, with one unpaired electron and 77% of the atoms' spin on one Ag and two O, it has 6 O at 2.10 to 2.34 Å, where Dy had 6 O at 2.28 Å. At a charge of +2, it has 6 O at 2.09 Å, where Dy had 6 O at 2.28 Å.", "At a charge of −4 it or the atoms near it can rearrange, but the best such structure that was found misses being stable by 0.49 eV where it comes nearest: it has 6 O at 2.69 to 3.18 Å and 3 Dy at 3.05 to 3.11 Å, where Dy had 6 O at 2.28 Å, and lies 1.1 Å off the site, and 2 O atoms have moved 0.8 Å away from the defect's site.", "Of that relaxation, 0.30 eV is the correction for the cell's size, mostly for the ions' polarisation beyond it. The motion and its forces are only those within the cell. By the forces that set off that motion, the phonons' mean energy is 51 meV, and so the Huang–Rhys factor is 21. That makes the band 0.55 eV wide at half its height in the cold, and 0.64 eV at 300 K. The two states' parabolas cross 0.72 eV up, which is the classical barrier to capture without light. Any error in HSE06's gap passes into these energies. Stiff modes rule the phonons' mean energy, so the Huang–Rhys factor is a lower bound. This isn't the light of a transition within Ag's own d or f shells, which wasn't calculated. In our tests of an earlier version of this method in GaN, emission peaks were 0.15 to 0.9 eV too low, or 4 to 26% of its gap.", "Where Ag has a partly filled d or f shell, its levels are less sure, since r²SCAN misplaces such a shell. The spin isn't settled, since in the first supercell, with no unpaired electrons the charge of 0 lies only about 0.10 eV higher than with two.", "O₂ is taken as no richer than at 1000 K and 1 bar, and all else is at 0 K. With the Fermi level less than 1.91 eV below the conduction-band bottom its energy is below zero, so it would form until it had pushed the Fermi level back.", "The size correction reaches 2.0 eV in the first supercell, so the energy at a charge of −4 is less sure. HSE06 often makes so wide a gap too narrow, by a few tenths of an eV or, in the widest, by over 2 eV, so levels may lie further from one edge or both than is given, and one just inside the true gap may be missed. The edges' error also passes into the formation energies of charged states, and of those with a shallow or localised carrier.", "The chemical potentials rest on energies at 0 K in r²SCAN, by our DFT code, of the elements, the host and any competing phases, each relaxed within its symmetry and searched for lower magnetic states in small cells. Those phases were picked from lists of known and predicted crystals by earlier calculations and learned potentials' estimates, so one may have been missed. Unmeasured cells that seem to be only the host with a little of the guest weren't counted.", "In our DFT code's runs too the 4f electrons of Dy were held in the core, which can put a potential that is counted from the metal some tenths of an eV off."], "on HSE06": ["Our DFT code then relaxed the perfect cell and ten of the defect's structures in HSE06, on the same lattice. The perfect cell's atoms hardly moved. The valence-band top and the gap of 5.46 eV are HSE06's by our DFT code for the crystal's own cell, whose atoms were relaxed likewise, but on a k-mesh and with its symmetry kept. That widened the gap by 0.01 eV. The 4f electrons of Dy are held in the core, so any band edge, level or trapping that they would bring is left out.", "At each structure's end our DFT code searched for a lower electronic state, with the net spin free. The atoms were held in that search, so it can miss a state that is lower only once they have moved. For the states that count it found none more than 0.03 eV lower.", "At a charge of +2 the defect was also relaxed from the structure and spin that it has in DD-RSH-CAM, which gave no clearly lower state that it holds tightly. At a charge of +1 the defect was also relaxed from the structure and spin that it has in DD-RSH-CAM, which gave no clearly lower state that it holds tightly.", "With r²SCAN, VASP also relaxed the states that are stable or nearly so in a larger supercell, of 160 atoms whose images lie 15.0 Å apart, and corrected them likewise. That changed their energies by 0.00 eV at +2, +0.01 eV at +1, 0.00 eV at 0, 0.00 eV at −1 and −0.02 eV at −2. HSE06 wasn't run in that cell, and its energies at those charges are given the same changes. Any other charge takes the change of the nearest one that was repeated.", "As the Fermi level rises through the gap, the defect's charge goes from +2 to +1, then 0, then −1, then −2. (+2/+1) lies 0.65 eV above the valence-band top and 4.81 eV below the conduction-band bottom. (+1/0) lies 1.07 eV above the valence-band top and 4.39 eV below the conduction-band bottom. (0/−1) lies 1.81 eV above the valence-band top and 3.65 eV below the conduction-band bottom. (−1/−2) lies 2.50 eV above the valence-band top and 2.96 eV below the conduction-band bottom.", "At a charge of −2, it has 6 O at 2.47 to 2.55 Å, where Dy had 6 O at 2.28 Å. At a charge of −1, with one unpaired electron and 47% of the atoms' spin on one Ag, it has 6 O at 2.24 to 2.55 Å, where Dy had 6 O at 2.28 Å. At a charge of 0, with two unpaired electrons and 36% of the atoms' spin on one Ag, it has 6 O at 2.24 Å, where Dy had 6 O at 2.28 Å. At a charge of +1, with one unpaired electron and 79% of the atoms' spin on one Ag and two O, it has 6 O at 2.05 to 2.29 Å, where Dy had 6 O at 2.28 Å.", "At a charge of −4 it can rearrange, but the best such structure that was found misses being stable by 0.71 eV where it comes nearest: it has 6 O at 2.69 to 3.13 Å and 3 Dy at 3.08 to 3.13 Å, where Dy had 6 O at 2.28 Å, and lies 1.1 Å off the site, and 3 O atoms have moved 0.6 to 0.8 Å away from the defect's site.", "The defect's own relaxation in HSE06 gained 0.11 eV at +2, 0.06 eV at +1, 0.04 eV at 0, 0.04 eV at −1, 0.01 eV at −2, 0.01 eV at −3 and 0.02 eV at −4.", "At a charge of −1 the defect can capture an electron from the conduction-band bottom, which frees 2.96 eV. The atoms then move, by 2.7 amu^½ Å in mass-weighted distance, and give 1.28 eV to phonons, so the emission peaks at 1.69 eV. Of that relaxation, 0.30 eV is the correction for the cell's size, mostly for the ions' polarisation beyond it. The motion and its forces are only those within the cell. By the forces that set off that motion, the phonons' mean energy is 54 meV, and so the Huang–Rhys factor is 23. That makes the band 0.62 eV wide at half its height in the cold, and 0.70 eV at 300 K. The two states' parabolas cross 0.56 eV up, which is the classical barrier to capture without light. Any error in HSE06's gap passes into these energies. Stiff modes rule the phonons' mean energy, so the Huang–Rhys factor is a lower bound. This isn't the light of a transition within Ag's own d or f shells, which wasn't calculated. This hybrid's light, as it's calculated here, wasn't checked against measurement.", "Where Ag has a partly filled d or f shell, its levels are less sure, since its starting structures and spins come from semilocal functionals, and a hybrid too can misplace such a shell.", "HSE06 often makes so wide a gap too narrow, by a few tenths of an eV or, in the widest, by over 2 eV, so levels may lie further from one edge or both than is given, and one just inside the true gap may be missed."], "on DD-RSH-CAM": ["Our DFT code then relaxed the perfect cell and ten of the defect's structures in DD-RSH-CAM, on the same lattice. The perfect cell's atoms hardly moved. The valence-band top and the gap of 6.73 eV are DD-RSH-CAM's by our DFT code for the crystal's own cell, whose atoms were relaxed likewise, but on a k-mesh and with its symmetry kept. That narrowed the gap by 0.01 eV. The 4f electrons of Dy are held in the core, so any band edge, level or trapping that they would bring is left out. DD-RSH-CAM's share of exact exchange falls from 100% at short range to 25% at long range, which is the inverse of the crystal's electronic permittivity, and is half way between at 0.3 Å.", "At each structure's end our DFT code searched for a lower electronic state, with the net spin free. The atoms were held in that search, so it can miss a state that is lower only once they have moved. At a charge of +2 the state that counts is that search's, with opposed moments and no net spin, and lies 0.49 eV below the state with no net spin from which the search began, which is part of its gain on relaxing.", "At a charge of +2 the defect was also relaxed from the structure and spin that it has in HSE06, which gave no clearly lower state that it holds tightly. At a charge of +1 the defect was also relaxed from the structure and spin that it has in HSE06, which gave no clearly lower state that it holds tightly.", "With r²SCAN, VASP also relaxed the states that are stable or nearly so in a larger supercell, of 160 atoms whose images lie 15.0 Å apart, and corrected them likewise. That changed their energies by 0.00 eV at +2, +0.01 eV at +1, 0.00 eV at 0, 0.00 eV at −1 and −0.02 eV at −2. DD-RSH-CAM wasn't run in that cell, and its energies at those charges are given the same changes. Any other charge takes the change of the nearest one that was repeated.", "At a charge of −2, it has 6 O at 2.47 to 2.55 Å, where Dy had 6 O at 2.28 Å. At a charge of −1, with one unpaired electron and 51% of the atoms' spin on one Ag, it has 6 O at 2.23 to 2.54 Å, where Dy had 6 O at 2.28 Å. At a charge of 0, with two unpaired electrons and 37% of the atoms' spin on one Ag, it has 6 O at 2.22 Å, where Dy had 6 O at 2.28 Å.", "At a charge of −4 it can rearrange, but the best such structure that was found misses being stable by 0.26 eV where it comes nearest: it has 6 O at 2.69 to 3.07 Å and 3 Dy at 3.13 to 3.16 Å, where Dy had 6 O at 2.28 Å, and lies 1.0 Å off the site, and 3 O atoms have moved 0.6 to 0.8 Å away from the defect's site.", "The defect's own relaxation in DD-RSH-CAM gained 0.71 eV at +2, 0.24 eV at +1, 0.07 eV at 0, 0.06 eV at −1, 0.01 eV at −2, 0.03 eV at −3 and 0.03 eV at −4.", "At a charge of −1 the defect can capture an electron from the conduction-band bottom, which frees 3.43 eV. The atoms then move, by 2.8 amu^½ Å in mass-weighted distance, and give 1.46 eV to phonons, so the emission peaks at 1.98 eV. Of that relaxation, 0.31 eV is the correction for the cell's size, mostly for the ions' polarisation beyond it. The motion and its forces are only those within the cell. By the forces that set off that motion, the phonons' mean energy is 57 meV, and so the Huang–Rhys factor is 26. That makes the band 0.68 eV wide at half its height in the cold, and 0.76 eV at 300 K. The two states' parabolas cross 0.67 eV up, which is the classical barrier to capture without light. Any error in DD-RSH-CAM's gap passes into these energies. Stiff modes rule the phonons' mean energy, so the Huang–Rhys factor is a lower bound. This isn't the light of a transition within Ag's own d or f shells, which wasn't calculated. This hybrid's light, as it's calculated here, wasn't checked against measurement.", "Where Ag has a partly filled d or f shell, its levels are less sure, since its starting structures and spins come from semilocal functionals, and a hybrid too can misplace such a shell.", "The charge +1 is stable by only 0.07 eV, which is within this method's error, so it may not be stable at all. In our tests on oxides of Zn, Cd or main-group metals, DD-RSH-CAM's gap was usually wider than the measured one, in nine of them by 0.7 eV on average. So this gap may be too wide, and levels may lie nearer one edge or both than is given.", "The search can miss holes that are trapped on separate anions, and the hybrid was given a further start for them only where its notes say so, on one choice of atoms. So a state with several holes may lie lower than any here, by some tenths of an eV or more, which would move or add levels on the valence band's side."]}, "run_times": ["HSE06 single point, with a search for lower states, in our DFT code, 2 runs (80 atoms): 189 to 390 s each on 8 vCPUs (AMD EPYC).", "HSE06 relaxation, with a search for lower states, in our DFT code, 12 runs (80 atoms): 262 to 5,951 s each on 8 vCPUs (AMD EPYC, Intel Xeon).", "HSE06 band edges of the host in our DFT code (40 atoms): 62 s on 16 vCPUs (AMD EPYC).", "HSE06 relaxation of the host's own cell in our DFT code (40 atoms): 125 s on 8 vCPUs (AMD EPYC).", "HSE06 band edges of the host in our DFT code (40 atoms): 200 s on 8 vCPUs (Intel Xeon).", "DD-RSH-CAM single point, with a search for lower states, in our DFT code, 2 runs (80 atoms): 275 to 574 s each on 8 vCPUs (AMD EPYC).", "DD-RSH-CAM relaxation, with a search for lower states, in our DFT code, 12 runs (80 atoms): 232 to 36,263 s each on 8 vCPUs (AMD EPYC, Intel Xeon).", "DD-RSH-CAM band edges of the host in our DFT code (40 atoms): 78 s on 16 vCPUs (AMD EPYC).", "DD-RSH-CAM relaxation of the host's own cell in our DFT code (40 atoms): 244 s on 8 vCPUs (AMD EPYC).", "DD-RSH-CAM band edges of the host in our DFT code (40 atoms): 572 s on 8 vCPUs (Intel Xeon).", "HSE06 single point of a reference in our DFT code, 2 runs (1 to 2 atoms): 16 to 31 s each on 8 vCPUs (AMD EPYC).", "r²SCAN single point, with a search for lower states, in our DFT code, 6 runs (80 atoms): 50 to 215 s each on 8 vCPUs (AMD EPYC).", "r²SCAN single point of a reference in our DFT code, 2 runs (1 to 2 atoms): 4 s each on 8 vCPUs (AMD EPYC).", "G₀W₀ of the host in our DFT code (40 atoms): 27 s on 16 vCPUs (Intel Xeon).", "G₀W₀ of a doped supercell in our DFT code, 2 runs (80 atoms): 100 to 103 s each on 16 vCPUs (AMD EPYC)."]}